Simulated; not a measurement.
{"formula": "LaSc2In3", "space_group": "P4/mmm", "property": "relaxed structure and formation energy", "method": {"name": "r²SCAN", "program": "dft", "known_error": "On alloys and other crystals with few anions or none in our tests, it missed measured formation enthalpies by 0.05 eV per atom and volumes by 1.5% on average. Its competing phases and elements may have used any of our builds. Put on one zero, their energies agreed within 0.13 meV per atom in nine of ten, but about one magnetic run in fifty ended in another state."}, "notes": ["A learned potential took the relaxation's first steps, and DFT finished it. No distortion of lower symmetry was looked for, except any that an order of spins or orbitals brings, so the crystal may be unstable against one.", "The hull is built from a list of measured and predicted phases of these elements, in the same method. Most of those were relaxed by a learned potential and then loosely by DFT, which in a few left the potential's cell as it was.", "In our tests the cohesive energies of 22 transition metals missed by 0.4 eV per atom on average, and a compound carries its elements' errors in proportion.", "The states at the Fermi level are averaged over about 0.1 eV.", "A label such as In1 counts that element's sites, in the structure's order.", "The formation energy is relative to double hcp La, hcp Sc (ferromagnetic in r²SCAN, unlike the real metal; the moments lower that metal by about 40 meV per Sc atom) and tetragonal In.", "Our list of phases has no other structure of this formula, so none was compared."], "values": {"formation_energy_eV_per_atom": -0.555, "energy_above_hull_meV_per_atom": 36, "cohesive_energy_eV_per_atom": 3.75, "band_gap_eV": 0.0, "states_at_fermi_level_per_eV_per_atom": 0.61, "unenhanced_sommerfeld_coefficient_mJ_per_K2_per_mol_of_atoms": 1.43, "density_g_per_cm3": 6.35, "volume_Å3_per_atom": 24.98, "magnetic_order": "none", "dimensions_of_bonding": 3, "is_polar": false, "nearest_neighbours_Å": {"Sc–In": 3.08, "La–In": 3.42}, "neighbours": {"La": "8 In at 3.42 Å and 4 La at 3.64 Å", "Sc": "8 In (4 at 3.08 and 4 at 3.09 Å) and 5 Sc (1 at 3.42 and 4 at 3.64 Å)", "In1": "8 Sc at 3.09 Å and 6 In (2 at 3.41 and 4 at 3.64 Å)", "In2": "4 Sc at 3.08 Å, 5 In (1 at 3.41 and 4 at 3.64 Å) and 4 La at 3.42 Å"}, "shortest_distances_of_other_pairs_Å": {"La–Sc": 3.94}, "lowest_mixture_of_other_formulas": [{"formula": "ScIn", "space_group": "P4/mmm", "share_of_atoms": 0.667, "formation_energy_eV_per_atom": -0.556, "structure_is_from": "the Materials Project"}, {"formula": "LaIn", "space_group": "I4/mmm", "share_of_atoms": 0.333, "formation_energy_eV_per_atom": -0.66, "structure_is_from": "our own calculations"}], "energy_above_that_mixture_meV_per_atom": 36}, "structure": {"cell": {"a": 3.642, "c": 11.304}, "sites": [["La", "1a", 0, 0, 0], ["Sc", "2g", 0, 0, 0.3488], ["In", "1d", 0.5, 0.5, 0.5], ["In", "2h", 0.5, 0.5, 0.1988]], "relaxed_in": "r²SCAN", "before_relaxation": {"source": "a calculated one from the Alexandria database", "space_group": "P4/mmm", "cell": {"a": 3.644, "c": 11.368}, "sites": [["La", "1a", 0, 0, 0], ["Sc", "2g", 0, 0, 0.3482], ["In", "1d", 0.5, 0.5, 0.5], ["In", "2h", 0.5, 0.5, 0.1969]]}}, "notes_on_the_results": {"notes": ["The relaxed crystal is itself among the listed phases, one from Alexandria.", "No lower state came from starting with parallel or opposed spins. The first, coarse run had moments, which died in the relaxation."]}, "run_times": {"relaxation_and_ground_state": ["The learned potential PET-MAD, first guess at the structure, which DFT may not use (6 atoms): 16 s on 4 vCPUs (AMD EPYC).", "r²SCAN single point, 12 runs: from 7 s (6 atoms, 200 k-points, light settings) to 54 s (12 atoms, 128 k-points, spin-polarised, light settings) on 4 vCPUs (AMD EPYC), summing to 4.1 min.", "r²SCAN relaxation, 2 runs (6 atoms, 256 k-points, spin-polarised, 5 steps): 10 to 16 s each on 16 vCPUs (AMD EPYC).", "r²SCAN single point with band energies (6 atoms, 288 k-points, bands at 149 k-points): 17 s on 4 vCPUs (AMD EPYC).", "Together these used 25 vCPU-minutes."]}}